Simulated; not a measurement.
{"formula": "MnGeO3", "space_group": "C2/c", "property": "electronic permittivity and Born charges", "method": {"name": "HSE06 perturbation theory, with the ions held, on the structure from r²SCAN+U (U = 1.7 eV on Mn), in its magnetic order", "program": "dft", "known_error": "In our tests of HSE06 on 15 magnetic insulators, beside four in which it gave no value or didn't finish, the electronic permittivity was typically 6% from the measured one, and no crystal's mean error was much over 10%, except in two compounds of Eu, whose values were 20 and 51% too high."}, "notes": ["The indices and the reflectance, at normal incidence, hold well below the gap and above the vibrations, and the polarisability is by Clausius and Mossotti's relation. A single permittivity is a mean over directions, and the single index and the reflectance follow from the mean electronic permittivity. The principal indices are listed lowest first, and the birefringence is their spread.", "Tensors have x along a and y in the plane of a and b, and a Born tensor is that of the atom at its site's listed position, with a row for each direction of the field. An element's sites are numbered in the structure's order.", "The structure's stability wasn't tested in HSE06.", "The remaining notes are on the crystal's structure and ground state.", "In our tests on oxides of divalent Mn or Ni, the gap in r²SCAN with a U was mostly too narrow, by up to 1.8 eV.", "r²SCAN+U can choose the wrong magnetic order, or give one to a crystal that really has none."], "values": {"electronic_permittivity": 3.54, "refractive_index": 1.88, "principal_refractive_indices": [1.865, 1.867, 1.909], "birefringence": 0.045, "reflectance_below_the_gap": 0.093, "electronic_polarisability_Å3_per_formula_unit": 6.52, "electronic_permittivity_tensor": [[3.53, 0, 0.08], [0, 3.49, 0], [0.08, 0, 3.59]], "born_charges_e": [{"site": "Mn1", "mean": 2.5, "tensor": [[2.43, 0, 0.14], [0, 2.72, 0], [0.14, 0, 2.35]]}, {"site": "Mn2", "mean": 2.5, "tensor": [[2.5, 0, 0.02], [0, 2.36, 0], [0.08, 0, 2.65]]}, {"site": "Ge", "mean": 3.33, "tensor": [[3.32, 0.27, 0.11], [-0.19, 3.12, 0.16], [0.09, -0.1, 3.55]]}, {"site": "O1", "mean": -1.99, "tensor": [[-2.46, -0.02, -0.27], [0.11, -1.78, 0.04], [-0.25, 0, -1.74]]}, {"site": "O2", "mean": -1.85, "tensor": [[-1.68, -0.5, -0.29], [-0.44, -1.97, -0.25], [-0.28, -0.14, -1.9]]}, {"site": "O3", "mean": -1.98, "tensor": [[-1.64, -0.12, 0.38], [-0.13, -1.9, -0.55], [0.33, -0.61, -2.4]]}]}, "measured": ["Measured on MnGeO3 (orthopyroxene (enstatite type), Pbca): refractive index 1.833 (single crystal, at 589 nm, middle principal value).", "Measured on MnGeO3 (orthopyroxene (enstatite type), Pbca): refractive index 1.834 (single crystal, at 589 nm, greatest principal value)."], "structure": {"cell": {"a": 9.942, "b": 9.283, "c": 5.272, "beta": 101.61}, "sites": [["Mn", "4e", 0, 0.0955, 0.25], ["Mn", "4e", 0, 0.7239, 0.25], ["Ge", "8f", 0.2018, 0.4082, 0.2823], ["O", "8f", 0.1194, 0.0918, 0.6421], ["O", "8f", 0.1198, 0.2617, 0.1233], ["O", "8f", 0.1434, 0.4376, 0.5807]], "relaxed_in": "r²SCAN+U (U = 1.7 eV on Mn)", "starting_structure": "a calculated one from the Materials Project"}, "ground_state": {"method": "r²SCAN+U", "program": "dft", "energy_above_hull_meV_per_atom": 0, "magnetic_order": "antiferromagnetic"}, "run_times": {"this_property": ["HSE06 single point (20 atoms, 24 k-points, spin-polarised): 53 s on 16 vCPUs (Intel Xeon).", "HSE06 DFPT permittivity and Born charges with their ground state (20 atoms, 24 k-points, spin-polarised): 22 min on 32 vCPUs (AMD EPYC).", "Together these used 12 vCPU-hours."]}}